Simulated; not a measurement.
{"step": "H in the O vacancy + H on a nearby anion → the vacancy + H₂, in a cell of charge +2", "site": "a vacancy of O", "place": "2.8 Å into the amorphous In₃GaZn₂O₈ from interface 2, amorphous In₃GaZn₂O₈ over amorphous HfO₂", "stack": "amorphous HfO₂ on amorphous In₃GaZn₂O₈", "series": ["the reactions of one O vacancy (at O102, a vacancy of O) in a stack of amorphous HfO₂ on amorphous In₃GaZn₂O₈, by the reagent", "the step H in the O vacancy + H on a nearby anion → the vacancy + H₂, in a cell of charge +2, at the O vacancy of amorphous In₃GaZn₂O₈ in a stack of amorphous HfO₂ on amorphous In₃GaZn₂O₈, by its depth at interface 2, amorphous In₃GaZn₂O₈ over amorphous HfO₂", "H in the O vacancy + H on a nearby anion → the vacancy + H₂, in a cell of charge +2, at the vacancy that O102 leaves in a stack of amorphous HfO₂ on amorphous InGa₃Zn₂O₈, and in stacks made from the same glass, by the channel's share of In among In and Ga"], "model": "The clean cell has 260 atoms and is 11.0 × 11.0 Å in the plane. It repeats 14 Å of amorphous In₃GaZn₂O₈ and 12 Å of amorphous HfO₂, with no vacuum. The periodic stack has 14 Å of amorphous In₃GaZn₂O₈ and 12 Å of amorphous HfO₂, with two abrupt interfaces and no hydrogen. Both glasses were melted and quenched together, with walls to keep their cations from mixing, on the learned potential NEP89, and then annealed on the learned potential PET-MAD, while a restraint kept the layers from polarising along the normal. This one was chosen from 8 that r²SCAN relaxed, by their energies, gaps, built-in fields and odd coordinations. It was quenched as InGaZnO₄, and In then replaced half of the Ga, evenly in depth and on the sites with more neighbours. r²SCAN aged it by keeping whichever of 812 local disturbances lowered it, and relaxed its atoms and its period at a fixed area. The glass rearranged on that replacement, with atoms moving by up to 2.3 Å, so a site may have other neighbours than in the InGaZnO₄ stack. The disorder of so small a cell leaves a built-in field of about 0.4 V/nm in the amorphous In₃GaZn₂O₈, in r²SCAN. It is one model of many possible local structures.", "method": "Plane-wave PAW DFT in our DFT code, with waves that fade out about a cutoff of 510 eV and end at 561, the one k-point (¼, ¼, ¼) and 0.01 eV of Gaussian smearing. A model of springs sketched routes for this step, with its possible partners and the sides from which they meet. A learned potential followed those, and proposed 4 routes. The meta-GGA r²SCAN took a single point at each one's top, and relaxed the ends of the lowest 3, with all atoms free in a fixed lattice. It ran a climbing-image nudged elastic band of five inner images on 1 of them. The screened hybrid HSE06 then relaxed that route's ends and band again. The values in the double range-separated hybrid HISS are single points on HSE06's structures. A charge's periodic images are removed by this study's own solution of Komsa and Pasquarello's model for layered dielectrics. A band edge is the bulk's in the same functional, lined up by the potential in its layer. Every functional's start, top and end were solved with a search for lower electronic states. This is one step at one site of one model, and another mechanism can be lower. The energies have no vibrations, tunnelling or temperature.", "known_errors": "Against 10 measured activation energies of H₂'s reaction with dangling bonds and of the H's loss, with zero-point terms, HSE06 was 0.35 eV off on average (16% of their size). That missed our marks, but beat predicting no change between like cases. The others' mean misses were: HISS 0.36 eV (17%), r²SCAN 0.39 eV (18%). At the Si and Ge of a channel, its barriers counted from H₂ in the gas were on average 0.33 eV too low (21%), and its energies to free an H atom 0.48 eV too high (18%). Some of the measured barriers count from H₂ dissolved in the oxide, which could move that first error by 0.1 eV (6%) either way. Those are all in Si, SiGe, SiC or SiO₂, and no other material's, passivant's or step's energy was checked. In 162 cases drawn at random, a wider search from another seed found a top over 0.1 eV lower in r²SCAN for 11, by up to 1.05 eV (65% of its barrier). In 124 cases, VASP's r²SCAN barrier on the same structures differed by 0.01 eV on average (0.9%).", "notes": ["In HSE06 O220 has left its own site at the end, and lies 0.9 Å from the vacancy's. So the vacancy has moved, and the energies that use the end include that move.", "In r²SCAN another route's start, with the reactants placed otherwise, lies 0.09 eV under this one's, so the barrier from there is that much higher."], "conventions": "The reaction energy is the end's less the start's. Each is this route's own local minimum, with the reactants or the products side by side, and their lowest form can lie well under it. Atoms keep their numbers in the clean stack, but for added ones and the site's own H, which follow those, and z runs across the layers. Each near atom is given in one periodic image, so a bond may cross the cell's edge. An IAO charge is an atom's charge in our DFT code's intrinsic atomic orbitals. This thin cell's gap is wider than the bulk's, so it can hold a carrier on atoms that it would leave in a thick layer.", "bonds_in_HSE06": {"broken": ["In13–H261", "In39–H261", "Zn49–O98", "O96–H262"], "formed": ["Zn49–O96", "H261–H262"]}, "barrier_eV": {"HSE06": 0.65, "HISS": 0.71, "r²SCAN": 0.54}, "reverse_barrier_eV": {"HSE06": 0.09, "HISS": 0.16, "r²SCAN": 0.07}, "reaction_energy_eV": {"HSE06": 0.57, "HISS": 0.56, "r²SCAN": 0.47}, "agreement_of_the_functionals": {"spread_of_the_barrier": "0.17 eV, or 26% of HSE06's barrier", "all_give_the_reaction_energy_one_sign": true}, "paths": {"HSE06": {"distance_along_it_angstrom": [0.0, 0.32, 0.63, 0.98, 1.29, 1.65, 2.02], "uncorrected_energy_eV": [0.0, 0.02, 0.11, 0.4, 0.66, 0.61, 0.58], "lengths_angstrom": {"In13–H261": [2.07, 2.16, 2.3, 2.44, 2.47, 2.51, 2.59], "In36–H261": [3.54, 3.61, 3.71, 3.82, 3.87, 3.94, 4.07], "In39–H261": [1.85, 1.84, 1.83, 1.89, 2.01, 2.11, 2.17], "Zn49–O96": [2.73, 2.68, 2.52, 2.33, 2.25, 2.11, 2.04], "Zn49–O98": [2.07, 2.09, 2.19, 2.38, 2.46, 2.63, 2.74], "Zn52–H261": [3.03, 3.08, 3.14, 3.11, 3.1, 3.27, 3.49], "O96–H262": [0.98, 0.98, 1.0, 1.1, 1.46, 1.78, 2.02], "H261–H262": [1.57, 1.53, 1.42, 1.12, 0.86, 0.78, 0.76]}}, "r²SCAN": {"distance_along_it_angstrom": [0.0, 0.3, 0.61, 0.97, 1.29, 1.64, 1.99], "uncorrected_energy_eV": [0.0, 0.01, 0.08, 0.36, 0.55, 0.51, 0.49], "lengths_angstrom": {"In13–H261": [2.03, 2.09, 2.24, 2.41, 2.45, 2.5, 2.57], "In36–H261": [3.54, 3.6, 3.71, 3.83, 3.89, 3.97, 4.08], "In39–H261": [1.87, 1.86, 1.85, 1.9, 2.02, 2.1, 2.17], "Zn49–O96": [2.67, 2.64, 2.52, 2.34, 2.25, 2.11, 2.04], "Zn49–O98": [2.07, 2.08, 2.15, 2.3, 2.39, 2.56, 2.69], "Zn52–H261": [3.04, 3.08, 3.13, 3.12, 3.14, 3.31, 3.5], "O96–H262": [0.98, 0.99, 1.0, 1.13, 1.49, 1.78, 2.02], "H261–H262": [1.57, 1.52, 1.4, 1.09, 0.85, 0.78, 0.76]}}}, "hydrogen's_vibrations_in_r²SCAN": {"moving_atoms_with_all_others_held": ["H261", "H262"], "harmonic_modes_per_cm": {"start": [736, 833, 906, 976, 1455, 3263], "top": [270, 615, 916, 1096, 1319, 2703], "end": [371, 474, 573, 796, 995, 4024]}, "note": "The top's unstable mode needs atoms that are held here, so it isn't among these, and the top's zero-point term keeps a mode too many.", "zero_point_energy_to_add_eV": {"barrier": {"H": -0.077, "D": -0.055}, "reverse_barrier": {"H": -0.019, "D": -0.014}, "reaction_energy": {"H": -0.058, "D": -0.041}}}, "rates": {"about": "Estimates as (kT/h) exp(−barrier/kT), with any zero-point term above, and with no entropy or tunnelling. They are for atoms that already lie as at that end, so the supply of a reactant isn't in them. A barrier under 0.15 eV has none, nor has a path with no top between its ends, or an end that is held or that lies over a dip. The isotope ratio is from the harmonic partition functions of the modes above. An error of 0.1 eV is a factor of 18 at 125 °C, and of 6 at 400 °C.", "forward at 125 °C": {"log10_per_second": {"HSE06": 5.7, "HISS": 4.9, "r²SCAN": 7.1}, "spread_in_decades": 2.2, "rate_over_that_with_D_for_every_moving_H": 1.6}, "forward at 400 °C": {"log10_per_second": {"HSE06": 8.9, "HISS": 8.4, "r²SCAN": 9.7}, "spread_in_decades": 1.3, "rate_over_that_with_D_for_every_moving_H": 1.3}}, "electrons_in_HSE06": {"gap of amorphous In₃GaZn₂O₈, eV": 2.26, "start": {"iao_charges": {"H261": -0.25, "H262": 0.36, "Zn52": 1.52, "In13": 1.13, "In36": 1.2, "In39": 1.06, "O96": -1.08}}, "top": {"iao_charges": {"H261": -0.15, "H262": 0.18, "Zn52": 1.51, "In13": 1.17, "In36": 1.2, "In39": 1.15, "O96": -1.27}}, "end": {"iao_charges": {"H261": 0.01, "H262": 0.07, "Zn52": 1.51, "In13": 1.17, "In36": 1.2, "In39": 1.17, "O96": -1.38}}}, "ends_in_HSE06": {"start": [{"atom": "H261", "bonds_angstrom": {"In39": 1.854, "In13": 2.07}, "bond_angles_degrees": [146.2]}, {"atom": "H262", "bonds_angstrom": {"O96": 0.978}}, {"atom": "Zn52", "bonds_angstrom": {"O220": 1.94, "O215": 1.945, "O124": 1.969, "O96": 1.995}, "bond_angles_degrees": [89.1, 98.7, 111.4, 112.3, 113.9, 128.8]}, {"atom": "In13", "bonds_angstrom": {"H261": 2.07, "O110": 2.092, "O206": 2.163, "O222": 2.165, "O107": 2.193, "O220": 2.23}}, {"atom": "In36", "bonds_angstrom": {"O220": 2.005, "O69": 2.026, "O240": 2.116, "O181": 2.145}, "bond_angles_degrees": [83.0, 96.4, 101.7, 108.3, 115.6, 137.5]}, {"atom": "In39", "bonds_angstrom": {"H261": 1.854, "O125": 2.104, "O61": 2.168, "O225": 2.179, "O70": 2.187, "O181": 2.354}}, {"atom": "O96", "bonds_angstrom": {"H262": 0.978, "Zn52": 1.995, "Zn50": 2.052, "Zn46": 2.134}, "bond_angles_degrees": [86.7, 90.7, 100.6, 101.0, 103.8, 155.5]}], "end": [{"atom": "H261", "bonds_angstrom": {"H262": 0.763}}, {"atom": "H262", "bonds_angstrom": {"H261": 0.763}}, {"atom": "Zn52", "bonds_angstrom": {"O96": 1.928, "O215": 1.967, "O220": 1.98, "O124": 2.007}, "bond_angles_degrees": [86.1, 106.2, 106.6, 112.1, 115.9, 128.7]}, {"atom": "In13", "bonds_angstrom": {"O110": 2.079, "O206": 2.146, "O220": 2.149, "O222": 2.154, "O107": 2.166, "O231": 2.324}}, {"atom": "In36", "bonds_angstrom": {"O220": 2.011, "O69": 2.036, "O240": 2.104, "O181": 2.167}, "bond_angles_degrees": [82.1, 92.4, 93.3, 107.9, 118.2, 145.1]}, {"atom": "In39", "bonds_angstrom": {"O125": 2.089, "O61": 2.09, "O70": 2.101, "O225": 2.157, "O181": 2.252}}, {"atom": "O96", "bonds_angstrom": {"Zn52": 1.928, "Zn50": 2.033, "Zn49": 2.042, "Zn46": 2.055}, "bond_angles_degrees": [78.8, 86.2, 87.6, 110.4, 160.6, 161.1]}]}, "near_atoms_in_HSE06_angstrom": {"start": {"H262": [-0.48, -0.12, 0.23], "H261": [0.94, 0.42, -0.14], "O96": [-1.13, -0.53, 0.83], "In39": [1.84, -1.04, -0.85], "Zn52": [-0.14, -0.41, 2.56], "Zn50": [-0.53, -2.49, 0.76], "Zn49": [-2.34, 1.79, 0.06], "O110": [-0.63, 2.58, -0.2], "O220": [1.51, 0.59, 2.4], "O125": [0.18, -1.94, -1.77], "In13": [1.1, 2.2, 0.91], "O70": [1.45, -2.33, 0.88], "Zn46": [-2.8, -0.97, -0.42], "Zn53": [-0.66, 2.03, -2.05], "O204": [0.31, 0.63, -2.9], "O99": [-2.53, 0.55, -1.54], "O225": [2.91, 0.32, -2.17], "O107": [2.67, 2.51, -0.6], "O181": [3.77, -0.29, 0.28], "O206": [-0.03, 2.86, 2.63], "O124": [0.15, -2.15, 3.44], "O103": [-2.05, -3.05, 1.95], "In36": [3.5, 0.34, 2.31], "O215": [-0.75, 0.3, 4.27], "O61": [3.09, -2.23, -2.15], "O231": [1.18, 4.61, -0.02], "O98": [-3.48, 3.0, -1.18], "O222": [2.62, 3.19, 2.09], "Ga18": [-0.01, 1.98, 4.27], "O240": [3.94, -1.68, 2.72], "Zn43": [-4.68, 1.03, 1.67], "O133": [5.09, 2.19, 0.44], "O69": [5.14, 1.12, 3.21]}, "top, those over 0.1 Å from the start": {"H262": [0.0, 0.0, 0.0], "H261": [0.67, 0.34, -0.41], "In39": [1.91, -1.18, -0.86], "Zn52": [-0.19, -0.35, 2.49], "Zn50": [-0.56, -2.4, 0.7], "Zn49": [-2.15, 1.49, 0.26], "O220": [1.5, 0.6, 2.1], "In13": [1.1, 2.37, 0.93]}, "end, those over 0.1 Å from the start": {"H262": [0.34, 0.16, -0.21], "H261": [0.73, 0.5, -0.77], "O96": [-1.25, -0.47, 0.88], "In39": [1.98, -1.27, -0.85], "Zn52": [-0.18, -0.35, 2.48], "Zn50": [-0.57, -2.38, 0.67], "Zn49": [-2.03, 1.35, 0.41], "O220": [1.49, 0.59, 1.99], "In13": [1.1, 2.42, 0.92], "Zn53": [-0.82, 1.98, -2.03], "O225": [2.84, 0.22, -2.15], "In36": [3.48, 0.41, 2.23], "O61": [3.18, -2.35, -2.18], "O240": [3.89, -1.58, 2.75]}}, "run_times": ["r²SCAN relaxation in our DFT code (260 atoms): 135 s on 16 vCPUs (AMD EPYC).", "r²SCAN single point with a search for lower states in our DFT code, 4 runs (260 to 261 atoms): 186 to 333 s each on 32 vCPUs (AMD EPYC, Intel Xeon).", "sketches of the reaction's routes from a model of springs, 2 runs: 6 to 7 s each on 2 vCPUs (AMD EPYC).", "searches for saddles and their ends with a learned potential, and not DFT, 2 runs (261 atoms): 44 to 45 s each on one shared H100.", "r²SCAN single point in our DFT code, 14 runs (261 atoms): 69 to 166 s each on 16 vCPUs (AMD EPYC, Intel Xeon).", "r²SCAN relaxation of a reaction's end in our DFT code, 26 runs (261 atoms): 170 to 831 s each on 16 vCPUs (AMD EPYC, Intel Xeon).", "r²SCAN elastic band in our DFT code, 3 runs (261 atoms): 599 to 1,155 s each on 32 vCPUs (Intel Xeon).", "HSE06 relaxation in our DFT code (260 atoms): 35 s on one H200.", "HSE06 single point with a search for lower states in our DFT code (260 atoms): 1,199 s on 32 vCPUs (AMD EPYC).", "HSE06 relaxation of a reaction's end in our DFT code, 2 runs (261 atoms): 25 to 26 s each on one H200.", "HSE06 elastic band in our DFT code (261 atoms): 107 s on one H200.", "HSE06 single point with a search for lower states in our DFT code, 3 runs (261 atoms): 58 to 60 s each on one H200.", "HISS single point with a search for lower states in our DFT code, 3 runs (261 atoms): 79 to 86 s each on one H200.", "HISS single point with a search for lower states in our DFT code (260 atoms): 1,479 s on 32 vCPUs (AMD EPYC).", "r²SCAN displacements of hydrogen in our DFT code, 3 runs (261 atoms): 454 to 1,171 s each on 16 vCPUs (AMD EPYC, Intel Xeon).", "search of the reaction's routes with the learned potential PET-MAD (261 atoms): 1,233 s on 16 vCPUs (Intel Xeon)."]}